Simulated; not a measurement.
{"formula": "Sr3Fe2IrO9", "space_group": "C2/m", "property": "effective masses", "method": {"name": "r²SCAN+U without spin–orbit coupling or phonons, as the bare bands' conductivity masses, averaged over each edge's carriers at 300 K", "program": "The DFT code and BoltzTraP2 26.3.1", "known_error": "We have no test on magnets, whose masses depend strongly on the functional and the U."}, "notes": ["A carrier's mass is the harmonic mean over directions.", "The distance to the next band is the least at one k-point, among the states within 0.1 eV of the edge.", "Spin–orbit coupling on its heavy atoms can change the masses markedly.", "The moments are held in their order, which a real crystal may have lost at 300 K. Another order, even of nearly the same energy, can halve or double a heavy mass.", "Values are capped at 50 mₑ. A heavier mass is only rough, and the interpolation's noise can make it far too light.", "These masses can depend strongly on the U, and with the same U two codes differed by a quarter in one of our tests. Real carriers in such a crystal may hop as small polarons, which are left out.", "The remaining notes are on the crystal's structure and ground state.", "The ground state's band edges weren't searched for again with spin–orbit coupling, so its gap with that may be too wide. The ground state's two gaps alone don't show whether spin–orbit coupling has inverted the bands.", "The magnetic orders were compared without spin–orbit coupling, which is strong on Ir, and can change which is lowest.", "r²SCAN+U can choose the wrong magnetic order, or give one to a crystal that really has none."], "caution": "Some of these results are doubtful; see the notes after them.", "values": {"electron_mass_mₑ": 1.2, "electron_masses_by_direction_mₑ": {"at 9° from c": 0.58, "at 9° from the normal to the bc plane": 1.3, "along b": "over 50"}, "electron_density_of_states_mass_mₑ": 2.4, "effective_density_of_conduction_states_at_300_K_per_cm3": 9.1e+19, "distance_to_the_next_conduction_band_of_its_spin_eV": 0.31, "hole_mass_mₑ": 2.6, "hole_masses_by_direction_mₑ": {"at 2° from c": 1.8, "along b": 1.9, "at 2° from the normal to the bc plane": 18}, "hole_density_of_states_mass_mₑ": 2.7, "effective_density_of_valence_states_at_300_K_per_cm3": 1.1e+20, "distance_to_the_next_valence_band_of_its_spin_eV": 0.0}, "structure": {"cell": {"a": 17.503, "b": 7.949, "c": 5.532, "beta": 108.12}, "sites": [["Sr", "4g", 0, 0.2383, 0], ["Sr", "8j", 0.1602, 0.2441, 0.6584], ["Fe", "2c", 0, 0, 0.5], ["Fe", "2d", 0, 0.5, 0.5], ["Fe", "4i", 0.1636, 0, 0.1606], ["Ir", "4i", 0.3314, 0, 0.8341], ["O", "4h", 0, 0.256, 0.5], ["O", "4i", 0.077, 0, 0.301], ["O", "4i", 0.0944, 0, 0.8212], ["O", "4i", 0.239, 0, 0.5379], ["O", "4i", 0.2667, 0, 0.0593], ["O", "4i", 0.4017, 0, 0.6262], ["O", "4i", 0.4258, 0, 0.1327], ["O", "8j", 0.1694, 0.2573, 0.1686]], "relaxed_in": "r²SCAN+U (U = 2.5 eV on Fe)", "starting_structure": "a guess, made by putting other elements into another crystal's structure, and relaxing or resizing it with learned potentials"}, "ground_state": {"method": "r²SCAN+U", "program": "dft", "energy_above_hull_meV_per_atom": 0, "magnetic_order": "antiferromagnetic"}, "notes_on_the_results": {"notes": ["Electrons: 0.58 mₑ at 9° from c, 1.28 at 9° from the normal to the bc plane and 4100 along b, with a harmonic mean of 1.20. Their density-of-states mass, with all bands and valleys, is 2.36 mₑ. At the edge's own wavevector, the next band of its spin lies 0.44 eV higher. Among the states within 0.1 eV of the edge, that vertical distance falls to about 0.31 eV.", "HSE06 puts a band edge in another valley, so the masses may differ from these.", "The gap of these bands, 0.31 eV, is well under HSE06's, 1.08, but HSE06 can overstate the gaps of such compounds, so either may be the nearer.", "The real crystal may be a metal, without these band edges.", "The magnetic cell is twice as large as the crystal's primitive cell. That folds the bands, so the next band can be the same one, brought from another wavevector.", "The remaining notes are on the crystal's structure and ground state.", "The crystal has moments on Ir, which has no U, and in our tests on such compounds the gap in r²SCAN+U was typically a third of HSE06's."]}, "run_times": {"this_property": ["r²SCAN+U single point with band energies, 9 runs (60 atoms, 60 k-points, spin-polarised): from 50 s (bands at 1 k-point) to 5.7 min (bands at 160 k-points) on 16 vCPUs (AMD EPYC), summing to 34 min.", "BoltzTraP2, band interpolation and Boltzmann transport (60 atoms, 22 bands, 432 irreducible k-points): 7 s on 4 vCPUs (AMD EPYC).", "Together these used 9.2 vCPU-hours."]}}